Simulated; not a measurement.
{"material": "ErGa₂ on SiGe(001)", "family": "metallic compounds on silicon and germanium", "design": {"semiconductor": "SiGe", "face": "(001)", "contact": "ErGa2"}, "name": "ErGa₂ on SiGe(001)", "semiconductor": "SiGe", "semiconductor_face": "(001)", "contact": "ErGa2", "contact_structure": "relaxed from COD 1525485", "contact_space_group": "P6/mmm", "spin": "none, so any magnetic order is left out", "terminating_element": null, "segregated_element": null, "method": "Periodic cells of alternating semiconductor and contact, each with two interfaces and its own orientation of the contact, which takes the strain. The learned potential PET-MAD chose each cell's endings and arrangement. Our DFT code then relaxed all but the semiconductor's middle in r²SCAN (PAW, 480 eV). A barrier joins r²SCAN's Fermi level to the bulk's HSE06 band edges through the electrostatic potential in that middle, with spin–orbit coupling in the valence edge. It and the interface energy are means of the cell's two interfaces. The interface energy is against the bulk semiconductor and the strained contact, whose strain energy is the learned potential's, at the chemical potentials given, and against the pure element for any added atoms. A relaxation has settled once its forces are under 0.12 eV/Å and the next step promises under 0.03 eV, or once they are under 0.35 eV/Å and two steps have gained under 0.03 eV.", "check_against_measurements": {"summary": "This method failed its comparison with measurements on such contacts. Against published barriers of 12 compound contacts on Si and Ge, half of them sputtered nitrides and most with one reading, it was 0.30 eV off (root mean square). The difference between two contacts was 0.36 eV off, which is worse than the 0.26 eV of predicting none, and had the right sign in only 7 of 18 pairs that differ by 0.2 eV or more. Three of the nitrides, including the worst miss, had an amorphous layer at the interface, which the calculation lacks, but it fails without them too. SiGe and interface energies are unchecked. So these values are this method's, and aren't known to be a real contact's.", "properties": {}}, "known_limit": "Where our DFT code holds a lanthanide's 4f shell in the core, it uses pslibrary's PAW files with an added f projector. That projector was set by agreement with VASP, so a repeat in VASP isn't wholly independent.", "notes": ["the 4f electrons of Er are held in the core, as for a trivalent atom", "every interface is clean and at 0 K; the search lets the outer 3 to 4 Å of each crystal mix, which for a reactive metal can take up most or all of the contact, as that may be only 11 Å thick", "the search is short and can miss the lowest arrangement, and the barriers have no image lowering or band bending", "the k-mesh is shifted to leave out the zone's centre, so states at a band's very edge aren't sampled; a negative barrier means that the Fermi level lies in the band, and its size is rough", "VASP supplied the band edges' small steps from the k-mesh to the true extrema, and the spin–orbit shift", "the learned potential was given Y in place of Er", "SiGe is an ordered crystal, which stands for the alloy with equal parts"], "caution": "Some of these results are doubtful; see the notes after them.", "electron_barrier_eV": 0.25, "hole_barrier_eV": 0.78, "hse06_band_gap_eV": 1.03, "interface_energy_J_per_m2": 0.41, "values_are": "means over the cells", "cells_without_a_result": 0, "barrier_standard_error_eV": 0.1, "barrier_standard_error_is": "from these cells' scatter", "chemical_potentials_against_the_elements_eV": {"Si": 0.01, "Ge": 0.01, "Er": -1.1, "Ga": -0.55}, "cells": [{"contact_face": "(10-10)", "contact_strains_percent": [-3.3, -5.6], "area_angstrom2": 61.5, "formula": "Er16Ga24Ge33Si31", "electron_barrier_eV": 0.07, "hole_barrier_eV": 0.96, "interface_energy_J_per_m2": 0.23, "k_mesh": [4, 4, 1], "largest_force_eV_per_angstrom": 0.047, "relaxation_settled": true, "thickest_mixed_layer_angstrom": 0.0, "contact_atoms": 40, "contact_atoms_over_3.6_angstrom_from_the_semiconductors": 24, "structure_from_the_learned_potential": {"lattice_angstrom": [[7.841, 0.0, 0.0], [0.0, 7.841, 0.0], [-0.013, 3.845, 34.543]], "species": ["Ga", "Ga", "Ga", "Ga", "Ga", "Ga", "Ga", "Ga", "Er", "Er", "Er", "Er", "Ge", "Ge", "Ge", "Ge", "Si", "Si", "Si", "Si", "Ge", "Ge", "Ge", "Ge", "Si", "Si", "Si", "Si", "Ge", "Ge", "Ge", "Ge", "Si", "Si", "Si", "Si", "Ge", "Ge", "Ge", "Ge", "Si", "Si", "Si", "Si", "Ge", "Ge", "Ge", "Ge", "Si", "Si", "Si", "Si", "Ge", "Ge", "Ge", "Ge", "Si", "Si", "Si", "Si", "Ge", "Ge", "Ge", "Ge", "Si", "Si", "Si", "Si", "Ge", "Ge", "Ge", "Ge", "Ge", "Si", "Si", "Si", "Er", "Er", "Er", "Er", "Ga", "Ga", "Ga", "Ga", "Ga", "Ga", "Ga", "Ga", "Er", "Er", "Er", "Er", "Ga", "Ga", "Ga", "Ga", "Ga", "Ga", "Ga", "Ga", "Er", "Er", "Er", "Er"], "cartesian_positions_angstrom": [[3.933, 3.913, -14.211], [0.012, 3.912, -14.213], [7.852, 7.833, -14.214], [3.932, 7.833, -14.214], [7.841, 5.873, -12.904], [3.92, 5.874, -12.904], [7.841, 1.952, -12.904], [3.92, 1.952, -12.904], [5.888, 7.821, -11.754], [1.967, 7.821, -11.754], [5.888, 3.9, -11.754], [1.967, 3.9, -11.754], [7.851, 1.91, -10.436], [3.931, 1.908, -10.436], [3.931, 5.829, -10.436], [7.851, 5.83, -10.436], [1.97, 1.963, -9.056], [1.969, 5.884, -9.056], [5.891, 1.963, -9.056], [5.89, 5.884, -9.056], [1.963, 3.924, -7.635], [1.963, 0.003, -7.635], [5.884, 3.924, -7.635], [5.883, 0.004, -7.635], [3.922, 3.922, -6.245], [3.922, 0.001, -6.244], [0.001, 3.922, -6.244], [0.001, 0.001, -6.244], [3.921, 5.881, -4.852], [3.921, 1.96, -4.852], [0.0, 5.881, -4.852], [0.0, 1.96, -4.852], [5.881, 1.96, -3.465], [5.881, 5.881, -3.465], [1.96, 1.96, -3.465], [1.96, 5.881, -3.465], [5.881, 3.921, -2.079], [5.881, 0.0, -2.079], [1.96, 3.921, -2.079], [1.96, 0.0, -2.079], [0.0, 0.0, -0.693], [0.0, 3.921, -0.693], [3.921, 0.0, -0.693], [3.921, 3.921, -0.693], [0.0, 1.96, 0.693], [0.0, 5.881, 0.693], [3.921, 1.96, 0.693], [3.921, 5.881, 0.693], [1.96, 5.881, 2.079], [1.96, 1.96, 2.079], [5.881, 5.881, 2.079], [5.881, 1.96, 2.079], [1.96, 0.0, 3.465], [1.96, 3.921, 3.465], [5.881, 0.0, 3.465], [5.881, 3.921, 3.465], [3.921, 3.921, 4.852], [3.921, 0.0, 4.852], [7.841, 3.921, 4.852], [7.841, 0.0, 4.852], [3.922, 5.88, 6.247], [3.922, 1.958, 6.248], [7.842, 5.883, 6.243], [7.842, 1.954, 6.243], [1.958, 5.89, 7.638], [5.885, 1.95, 7.64], [5.884, 5.889, 7.639], [1.957, 1.95, 7.639], [1.916, 3.916, 9.006], [5.916, 3.916, 9.008], [5.876, -0.008, 9.044], [1.958, -0.008, 9.044], [3.914, 3.73, 10.441], [3.914, 7.68, 10.468], [7.835, 3.789, 10.47], [7.835, 7.709, 10.471], [5.872, 5.77, 11.707], [1.952, 5.77, 11.707], [5.876, 1.848, 11.714], [1.948, 1.848, 11.714], [3.907, 7.757, 12.856], [7.827, 3.832, 12.863], [7.827, 7.75, 12.862], [3.908, 3.842, 12.895], [7.839, 1.87, 14.181], [7.839, 5.792, 14.182], [3.918, 1.87, 14.183], [3.918, 5.806, 14.186], [5.878, 7.755, 15.374], [5.878, 3.834, 15.374], [1.957, 7.755, 15.375], [1.957, 3.834, 15.374], [7.837, 5.798, 16.606], [7.837, 1.876, 16.606], [3.917, 5.798, 16.61], [3.917, 1.874, 16.608], [7.832, 7.757, 17.903], [7.832, 3.837, 17.901], [3.91, 7.757, 17.906], [3.911, 3.836, 17.902], [5.877, 1.875, 19.142], [5.877, 5.795, 19.142], [1.956, 1.875, 19.142], [1.956, 5.795, 19.143]]}, "structure_relaxed_in_r2scan": {"lattice_angstrom": [[7.841, 0.0, 0.0], [0.0, 7.841, 0.0], [-0.01, 3.852, 34.441]], "species": ["Ga", "Ga", "Ga", "Ga", "Ga", "Ga", "Ga", "Ga", "Er", "Er", "Er", "Er", "Ge", "Ge", "Ge", "Ge", "Si", "Si", "Si", "Si", "Ge", "Ge", "Ge", "Ge", "Si", "Si", "Si", "Si", "Ge", "Ge", "Ge", "Ge", "Si", "Si", "Si", "Si", "Ge", "Ge", "Ge", "Ge", "Si", "Si", "Si", "Si", "Ge", "Ge", "Ge", "Ge", "Si", "Si", "Si", "Si", "Ge", "Ge", "Ge", "Ge", "Si", "Si", "Si", "Si", "Ge", "Ge", "Ge", "Ge", "Si", "Si", "Si", "Si", "Ge", "Ge", "Ge", "Ge", "Ge", "Si", "Si", "Si", "Er", "Er", "Er", "Er", "Ga", "Ga", "Ga", "Ga", "Ga", "Ga", "Ga", "Ga", "Er", "Er", "Er", "Er", "Ga", "Ga", "Ga", "Ga", "Ga", "Ga", "Ga", "Ga", "Er", "Er", "Er", "Er"], "cartesian_positions_angstrom": [[3.929, 3.908, -14.191], [0.008, 3.908, -14.191], [7.849, 7.828, -14.192], [3.929, 7.829, -14.192], [7.838, 5.869, -12.901], [3.917, 5.87, -12.902], [7.838, 1.947, -12.902], [3.917, 1.948, -12.901], [5.882, 7.814, -11.761], [1.961, 7.814, -11.761], [5.882, 3.893, -11.762], [1.962, 3.893, -11.762], [7.844, 1.89, -10.462], [3.924, 1.888, -10.462], [3.924, 5.809, -10.462], [7.844, 5.81, -10.462], [1.963, 1.969, -9.058], [1.963, 5.89, -9.058], [5.884, 1.969, -9.058], [5.884, 5.89, -9.058], [1.962, 3.93, -7.648], [1.963, 0.01, -7.648], [5.883, 3.93, -7.648], [5.883, 0.01, -7.648], [3.922, 3.921, -6.251], [3.922, 0.001, -6.251], [0.002, 3.921, -6.251], [0.002, 0.0, -6.251], [3.921, 5.881, -4.852], [3.921, 1.96, -4.852], [0.0, 5.881, -4.852], [0.0, 1.96, -4.852], [5.881, 1.96, -3.465], [5.881, 5.881, -3.465], [1.96, 1.96, -3.465], [1.96, 5.881, -3.465], [5.881, 3.921, -2.079], [5.881, 0.0, -2.079], [1.96, 3.921, -2.079], [1.96, 0.0, -2.079], [0.0, 0.0, -0.693], [0.0, 3.921, -0.693], [3.921, 0.0, -0.693], [3.921, 3.921, -0.693], [0.0, 1.96, 0.693], [0.0, 5.881, 0.693], [3.921, 1.96, 0.693], [3.921, 5.881, 0.693], [1.96, 5.881, 2.079], [1.96, 1.96, 2.079], [5.881, 5.881, 2.079], [5.881, 1.96, 2.079], [1.96, 0.0, 3.465], [1.96, 3.921, 3.465], [5.881, 0.0, 3.465], [5.881, 3.921, 3.465], [3.921, 3.921, 4.852], [3.921, 0.0, 4.852], [7.841, 3.921, 4.852], [7.841, 0.0, 4.852], [3.92, 5.879, 6.255], [3.92, 1.959, 6.256], [7.84, 5.884, 6.249], [7.84, 1.954, 6.25], [1.955, 5.896, 7.646], [5.883, 1.958, 7.649], [5.883, 5.896, 7.646], [1.955, 1.958, 7.649], [1.909, 3.923, 9.032], [5.925, 3.922, 9.032], [5.879, -0.002, 9.068], [1.955, -0.002, 9.068], [3.916, 3.706, 10.472], [3.916, 7.664, 10.504], [7.837, 3.789, 10.515], [7.837, 7.711, 10.512], [5.874, 5.778, 11.734], [1.953, 5.778, 11.734], [5.878, 1.852, 11.742], [1.949, 1.852, 11.742], [3.91, 7.764, 12.873], [7.83, 3.836, 12.885], [7.83, 7.753, 12.882], [3.91, 3.85, 12.905], [7.84, 1.872, 14.185], [7.84, 5.795, 14.186], [3.919, 1.878, 14.182], [3.919, 5.811, 14.187], [5.878, 7.76, 15.364], [5.878, 3.838, 15.364], [1.954, 7.76, 15.364], [1.954, 3.838, 15.363], [7.836, 5.799, 16.579], [7.836, 1.878, 16.578], [3.916, 5.799, 16.58], [3.916, 1.878, 16.577], [7.834, 7.759, 17.861], [7.834, 3.838, 17.859], [3.913, 7.76, 17.861], [3.913, 3.837, 17.859], [5.874, 1.879, 19.082], [5.874, 5.799, 19.082], [1.954, 1.879, 19.082], [1.954, 5.799, 19.082]]}}, {"contact_face": "(10-10)", "contact_strains_percent": [-3.3, -5.6], "area_angstrom2": 76.9, "formula": "Er23Ga30Ge41Si38", "electron_barrier_eV": 0.42, "hole_barrier_eV": 0.62, "interface_energy_J_per_m2": 0.48, "rough_electron_barriers_at_the_semiconductors_upper_and_lower_faces_from_the_field_in_its_middle_eV": [0.24, 0.6], "depth_of_the_deepest_atom_whose_bonding_differs_from_the_bulks_angstrom": 4.2, "k_mesh": [4, 4, 1], "largest_force_eV_per_angstrom": 0.068, "relaxation_settled": true, "thickest_mixed_layer_angstrom": 1.3, "contact_atoms": 53, "contact_atoms_over_3.6_angstrom_from_the_semiconductors": 35, "structure_from_the_learned_potential": {"lattice_angstrom": [[3.921, 7.841, 0.0], [-7.841, 3.921, 0.0], [-4.404, -0.082, 36.25]], "species": ["Ga", "Ga", "Ga", "Ga", "Ga", "Ga", "Ga", "Ga", "Ga", "Ga", "Er", "Er", "Er", "Er", "Er", "Ge", "Ge", "Er", "Ge", "Ge", "Ge", "Ge", "Si", "Si", "Si", "Si", "Si", "Ge", "Ge", "Ge", "Ge", "Ge", "Si", "Si", "Si", "Si", "Si", "Ge", "Ge", "Ge", "Ge", "Ge", "Si", "Si", "Si", "Si", "Si", "Ge", "Ge", "Ge", "Ge", "Ge", "Si", "Si", "Si", "Si", "Si", "Ge", "Ge", "Ge", "Ge", "Ge", "Si", "Si", "Si", "Si", "Si", "Ge", "Ge", "Ge", "Ge", "Ge", "Si", "Si", "Si", "Si", "Si", "Ge", "Ge", "Ge", "Ge", "Ge", "Si", "Si", "Si", "Si", "Si", "Ge", "Ge", "Ge", "Ge", "Ge", "Er", "Er", "Si", "Si", "Si", "Er", "Er", "Er", "Er", "Er", "Ga", "Ga", "Ga", "Ga", "Ga", "Ga", "Ga", "Ga", "Ga", "Ga", "Er", "Er", "Er", "Er", "Er", "Ga", "Ga", "Ga", "Ga", "Ga", "Ga", "Ga", "Ga", "Ga", "Ga", "Er", "Er", "Er", "Er", "Er"], "cartesian_positions_angstrom": [[-1.65, 4.12, -15.549], [-7.062, 4.737, -15.529], [-3.961, 7.239, -15.503], [-0.802, 9.592, -15.509], [1.596, 6.422, -15.461], [-0.512, 2.408, -14.36], [0.384, 8.068, -14.106], [-2.706, 5.755, -14.114], [-6.003, 3.141, -14.017], [-5.035, 8.779, -13.954], [-0.051, 5.292, -13.254], [-5.486, 5.911, -13.239], [-3.194, 3.022, -12.923], [3.074, 7.641, -12.932], [-2.27, 8.379, -12.559], [-0.325, 2.801, -11.965], [-3.838, 5.793, -10.818], [2.118, 4.267, -10.863], [0.067, 6.553, -10.512], [-0.0, 9.206, -10.504], [-3.831, 10.334, -10.354], [0.028, 1.202, -10.15], [-1.965, 5.945, -9.262], [-5.702, 5.767, -9.09], [-2.036, 1.844, -9.036], [-1.881, 9.774, -9.041], [1.944, 6.133, -8.884], [-1.937, 3.955, -7.811], [-2.062, 7.797, -7.683], [1.928, 3.92, -7.681], [-5.75, 3.88, -7.596], [1.936, 7.949, -7.407], [-0.111, 7.837, -6.217], [-3.808, 3.924, -6.252], [-3.964, 7.838, -6.256], [0.075, 0.008, -6.217], [-0.041, 3.92, -6.302], [-3.921, 1.96, -4.852], [-3.921, 5.881, -4.852], [-3.921, 9.802, -4.852], [0.0, 1.96, -4.852], [0.0, 5.881, -4.852], [1.96, 5.881, -3.465], [-1.96, 1.96, -3.465], [-1.96, 5.881, -3.465], [-1.96, 9.802, -3.465], [-5.881, 5.881, -3.465], [1.96, 7.841, -2.079], [-1.96, 3.921, -2.079], [-1.96, 7.841, -2.079], [-5.881, 3.921, -2.079], [1.96, 3.921, -2.079], [-3.921, 7.841, -0.693], [0.0, 0.0, -0.693], [0.0, 3.921, -0.693], [0.0, 7.841, -0.693], [-3.921, 3.921, -0.693], [-3.921, 9.802, 0.693], [0.0, 1.96, 0.693], [0.0, 5.881, 0.693], [-3.921, 1.96, 0.693], [-3.921, 5.881, 0.693], [-1.96, 5.881, 2.079], [-1.96, 9.802, 2.079], [-5.881, 5.881, 2.079], [1.96, 5.881, 2.079], [-1.96, 1.96, 2.079], [-1.96, 7.841, 3.465], [-5.881, 3.921, 3.465], [1.96, 3.921, 3.465], [1.96, 7.841, 3.465], [-1.96, 3.921, 3.465], [0.0, 3.921, 4.852], [0.0, 7.841, 4.852], [-3.921, 3.921, 4.852], [-3.921, 7.841, 4.852], [0.0, 0.0, 4.852], [0.083, 5.888, 6.22], [-3.942, 1.979, 6.276], [-3.918, 5.88, 6.3], [-3.948, 9.74, 6.237], [0.008, 1.989, 6.177], [-1.887, 1.982, 7.597], [1.97, 5.777, 7.701], [-6.017, 5.898, 7.694], [-1.821, 5.959, 7.655], [-2.029, 9.707, 7.694], [-6.713, 3.865, 8.912], [2.382, 7.722, 9.035], [-1.986, 3.996, 9.104], [-1.772, 7.815, 9.208], [1.417, 3.938, 9.309], [-3.944, 6.07, 9.645], [0.296, 9.597, 9.821], [-5.023, 9.211, 10.87], [-0.549, 2.936, 10.877], [-5.54, 3.936, 10.98], [-0.108, 6.021, 11.191], [3.119, 8.089, 11.87], [-2.486, 9.058, 12.033], [-5.656, 6.635, 12.256], [-3.113, 3.681, 12.342], [0.286, 8.616, 12.838], [-2.702, 6.394, 12.996], [2.381, 5.418, 13.248], [-0.293, 3.576, 13.225], [-6.07, 3.896, 13.34], [1.474, 7.257, 14.447], [-3.996, 7.849, 14.5], [-0.809, 10.144, 14.483], [0.515, 1.633, 14.495], [-1.746, 4.833, 14.607], [-4.444, 5.13, 15.749], [1.089, 4.364, 15.808], [-1.294, 7.522, 15.756], [-3.669, 10.62, 15.715], [-2.102, 2.067, 15.798], [0.655, 1.626, 16.953], [-1.662, 4.797, 17.009], [-4.016, 7.891, 16.972], [1.435, 7.134, 16.922], [-4.858, 2.382, 16.952], [-6.012, 3.976, 18.258], [-0.489, 3.203, 18.296], [-2.84, 6.345, 18.33], [2.628, 5.58, 18.261], [0.251, 8.668, 18.284], [-3.254, 3.581, 19.51], [-5.574, 6.74, 19.497], [-0.102, 5.92, 19.497], [-2.501, 9.082, 19.499], [-0.92, 0.484, 19.525]]}, "structure_relaxed_in_r2scan": {"lattice_angstrom": [[3.921, 7.841, 0.0], [-7.841, 3.921, 0.0], [-4.436, -0.055, 36.029]], "species": ["Ga", "Ga", "Ga", "Ga", "Ga", "Ga", "Ga", "Ga", "Ga", "Ga", "Er", "Er", "Er", "Er", "Er", "Ge", "Ge", "Er", "Ge", "Ge", "Ge", "Ge", "Si", "Si", "Si", "Si", "Si", "Ge", "Ge", "Ge", "Ge", "Ge", "Si", "Si", "Si", "Si", "Si", "Ge", "Ge", "Ge", "Ge", "Ge", "Si", "Si", "Si", "Si", "Si", "Ge", "Ge", "Ge", "Ge", "Ge", "Si", "Si", "Si", "Si", "Si", "Ge", "Ge", "Ge", "Ge", "Ge", "Si", "Si", "Si", "Si", "Si", "Ge", "Ge", "Ge", "Ge", "Ge", "Si", "Si", "Si", "Si", "Si", "Ge", "Ge", "Ge", "Ge", "Ge", "Si", "Si", "Si", "Si", "Si", "Ge", "Ge", "Ge", "Ge", "Ge", "Er", "Er", "Si", "Si", "Si", "Er", "Er", "Er", "Er", "Er", "Ga", "Ga", "Ga", "Ga", "Ga", "Ga", "Ga", "Ga", "Ga", "Ga", "Er", "Er", "Er", "Er", "Er", "Ga", "Ga", "Ga", "Ga", "Ga", "Ga", "Ga", "Ga", "Ga", "Ga", "Er", "Er", "Er", "Er", "Er"], "cartesian_positions_angstrom": [[-1.611, 4.092, -15.508], [-7.002, 4.782, -15.491], [-3.886, 7.254, -15.433], [-0.799, 9.533, -15.455], [1.621, 6.4, -15.431], [-0.561, 2.35, -14.29], [0.514, 8.087, -14.065], [-2.691, 5.699, -14.075], [-5.924, 3.191, -14.023], [-5.028, 8.766, -13.921], [-0.023, 5.296, -13.264], [-5.46, 5.914, -13.245], [-3.189, 3.025, -12.897], [3.168, 7.579, -12.97], [-2.205, 8.378, -12.825], [-0.261, 2.844, -11.933], [-3.885, 5.775, -10.786], [2.183, 4.271, -10.9], [0.063, 6.53, -10.491], [-0.032, 9.187, -10.492], [-3.85, 10.371, -10.322], [-0.0, 1.215, -10.131], [-1.986, 5.943, -9.246], [-5.731, 5.778, -9.069], [-2.058, 1.828, -9.011], [-1.886, 9.8, -9.015], [1.938, 6.119, -8.871], [-1.953, 3.951, -7.803], [-2.06, 7.807, -7.684], [1.921, 3.92, -7.68], [-5.768, 3.89, -7.573], [1.923, 7.936, -7.395], [-0.116, 7.836, -6.208], [-3.823, 3.924, -6.24], [-3.964, 7.838, -6.256], [0.062, 0.006, -6.207], [-0.044, 3.922, -6.299], [-3.921, 1.96, -4.852], [-3.921, 5.881, -4.852], [-3.921, 9.802, -4.852], [0.0, 1.96, -4.852], [0.0, 5.881, -4.852], [1.96, 5.881, -3.465], [-1.96, 1.96, -3.465], [-1.96, 5.881, -3.465], [-1.96, 9.802, -3.465], [-5.881, 5.881, -3.465], [1.96, 7.841, -2.079], [-1.96, 3.921, -2.079], [-1.96, 7.841, -2.079], [-5.881, 3.921, -2.079], [1.96, 3.921, -2.079], [-3.921, 7.841, -0.693], [0.0, 0.0, -0.693], [0.0, 3.921, -0.693], [0.0, 7.841, -0.693], [-3.921, 3.921, -0.693], [-3.921, 9.802, 0.693], [0.0, 1.96, 0.693], [0.0, 5.881, 0.693], [-3.921, 1.96, 0.693], [-3.921, 5.881, 0.693], [-1.96, 5.881, 2.079], [-1.96, 9.802, 2.079], [-5.881, 5.881, 2.079], [1.96, 5.881, 2.079], [-1.96, 1.96, 2.079], [-1.96, 7.841, 3.465], [-5.881, 3.921, 3.465], [1.96, 3.921, 3.465], [1.96, 7.841, 3.465], [-1.96, 3.921, 3.465], [0.0, 3.921, 4.852], [0.0, 7.841, 4.852], [-3.921, 3.921, 4.852], [-3.921, 7.841, 4.852], [0.0, 0.0, 4.852], [0.078, 5.886, 6.232], [-3.959, 1.978, 6.271], [-3.914, 5.875, 6.299], [-3.954, 9.73, 6.257], [-0.007, 1.991, 6.181], [-1.916, 1.982, 7.582], [1.954, 5.796, 7.736], [-6.002, 5.875, 7.663], [-1.826, 5.929, 7.66], [-2.023, 9.68, 7.702], [-6.707, 3.857, 8.872], [2.459, 7.749, 9.051], [-2.022, 3.962, 9.115], [-1.686, 7.773, 9.224], [1.515, 3.929, 9.356], [-3.902, 6.079, 9.643], [0.329, 9.538, 9.834], [-5.01, 9.29, 10.872], [-0.477, 2.995, 10.75], [-5.553, 3.967, 10.94], [-0.073, 6.026, 11.666], [3.133, 8.199, 11.888], [-2.468, 9.085, 12.003], [-5.668, 6.692, 12.221], [-3.125, 3.717, 12.216], [0.339, 8.72, 12.783], [-2.795, 6.397, 12.888], [2.539, 5.509, 13.227], [-0.388, 3.404, 13.163], [-6.043, 3.933, 13.264], [1.447, 7.266, 14.374], [-3.973, 7.863, 14.454], [-0.805, 10.182, 14.405], [0.589, 1.638, 14.462], [-1.734, 4.855, 14.464], [-4.427, 5.159, 15.631], [1.092, 4.396, 15.672], [-1.286, 7.537, 15.642], [-3.653, 10.631, 15.628], [-2.079, 2.076, 15.673], [0.667, 1.654, 16.859], [-1.663, 4.801, 16.858], [-4.035, 7.894, 16.868], [1.445, 7.148, 16.805], [-4.835, 2.411, 16.828], [-5.987, 3.998, 18.126], [-0.5, 3.224, 18.172], [-2.816, 6.36, 18.178], [2.613, 5.581, 18.132], [0.249, 8.677, 18.14], [-3.245, 3.6, 19.366], [-5.568, 6.755, 19.356], [-0.099, 5.948, 19.366], [-2.492, 9.098, 19.322], [-0.912, 0.499, 19.361]]}}, {"contact_face": "(10-12)", "contact_strains_percent": [-5.0, -5.6], "area_angstrom2": 61.5, "formula": "Er15Ga22Ge36Si32", "electron_barrier_eV": 0.27, "hole_barrier_eV": 0.77, "interface_energy_J_per_m2": 0.52, "k_mesh": [4, 4, 1], "largest_force_eV_per_angstrom": 0.089, "relaxation_settled": true, "thickest_mixed_layer_angstrom": 0.0, "contact_atoms": 37, "contact_atoms_over_3.6_angstrom_from_the_semiconductors": 22, "structure_from_the_learned_potential": {"lattice_angstrom": [[7.841, 0.0, 0.0], [0.0, 7.841, 0.0], [-2.001, -3.916, 35.83]], "species": ["Ga", "Ga", "Er", "Er", "Ga", "Ga", "Ga", "Er", "Er", "Ga", "Er", "Ge", "Ge", "Ge", "Ge", "Si", "Si", "Si", "Si", "Ge", "Ge", "Ge", "Ge", "Si", "Si", "Si", "Si", "Ge", "Ge", "Ge", "Ge", "Si", "Si", "Si", "Si", "Ge", "Ge", "Ge", "Ge", "Si", "Si", "Si", "Si", "Ge", "Ge", "Ge", "Ge", "Si", "Si", "Si", "Si", "Ge", "Ge", "Ge", "Ge", "Si", "Si", "Si", "Si", "Ge", "Ge", "Ge", "Ge", "Si", "Si", "Si", "Si", "Ge", "Ge", "Ge", "Ge", "Si", "Si", "Si", "Si", "Ge", "Ge", "Ge", "Ge", "Er", "Er", "Ga", "Ga", "Er", "Er", "Ga", "Ga", "Ga", "Ga", "Er", "Er", "Ga", "Ga", "Ga", "Ga", "Er", "Er", "Ga", "Ga", "Ga", "Ga", "Er", "Er", "Ga", "Ga"], "cartesian_positions_angstrom": [[5.61, 1.983, -14.078], [5.611, 5.862, -14.078], [0.65, 5.956, -13.696], [0.648, 1.892, -13.697], [3.438, 5.556, -13.118], [3.435, 2.297, -13.118], [2.899, 7.848, -12.208], [5.763, 7.844, -11.868], [5.82, 3.923, -11.812], [0.666, 7.843, -11.448], [2.022, 3.928, -11.135], [7.762, 2.087, -10.481], [7.759, 5.76, -10.479], [3.922, 1.892, -10.483], [3.925, 5.951, -10.48], [5.856, 1.967, -9.037], [5.856, 5.876, -9.033], [1.922, 5.939, -9.051], [1.924, 1.91, -9.051], [1.986, 3.924, -7.651], [5.888, 7.843, -7.636], [5.873, 3.921, -7.61], [1.943, 7.845, -7.619], [3.919, 3.922, -6.236], [3.922, 0.002, -6.252], [0.017, 3.922, -6.258], [-0.013, 0.002, -6.232], [3.921, 5.881, -4.852], [3.921, 1.96, -4.852], [0.0, 5.881, -4.852], [0.0, 1.96, -4.852], [5.881, 1.96, -3.465], [5.881, 5.881, -3.465], [1.96, 1.96, -3.465], [1.96, 5.881, -3.465], [5.881, 3.921, -2.079], [5.881, 0.0, -2.079], [1.96, 3.921, -2.079], [1.96, 0.0, -2.079], [0.0, 0.0, -0.693], [0.0, 3.921, -0.693], [3.921, 0.0, -0.693], [3.921, 3.921, -0.693], [0.0, 1.96, 0.693], [0.0, 5.881, 0.693], [3.921, 1.96, 0.693], [3.921, 5.881, 0.693], [1.96, 5.881, 2.079], [1.96, 1.96, 2.079], [5.881, 5.881, 2.079], [5.881, 1.96, 2.079], [1.96, 0.0, 3.465], [1.96, 3.921, 3.465], [5.881, 0.0, 3.465], [5.881, 3.921, 3.465], [3.921, 3.921, 4.852], [3.921, 0.0, 4.852], [7.841, 3.921, 4.852], [7.841, 0.0, 4.852], [3.955, 5.884, 6.252], [3.955, 1.955, 6.252], [7.81, 5.881, 6.232], [7.81, 1.958, 6.232], [1.946, 5.888, 7.559], [1.947, 1.946, 7.558], [5.899, 5.873, 7.714], [5.9, 1.957, 7.714], [1.928, 3.916, 8.875], [1.902, 7.838, 8.925], [5.898, 7.834, 9.15], [5.91, 3.914, 9.151], [3.786, 3.908, 10.36], [3.793, 7.832, 10.376], [0.104, 7.833, 10.546], [0.152, 3.912, 10.477], [3.425, 1.931, 11.788], [3.426, 5.89, 11.785], [0.7, 5.849, 11.824], [0.69, 1.973, 11.828], [5.644, 7.849, 12.797], [5.434, 3.919, 12.825], [7.844, 5.331, 14.114], [7.829, 2.473, 14.12], [2.715, 1.971, 14.676], [2.721, 5.882, 14.672], [5.695, 1.967, 15.079], [5.713, 5.884, 15.068], [4.698, 3.931, 15.945], [4.744, 7.84, 15.95], [7.597, 7.848, 16.516], [7.558, 3.923, 16.646], [2.608, 3.928, 16.964], [2.602, 7.845, 16.922], [1.813, 5.877, 17.988], [1.817, 1.976, 17.986], [4.666, 1.954, 18.378], [4.663, 5.899, 18.381], [7.515, 5.9, 18.897], [7.519, 1.954, 18.899], [6.689, 7.848, 19.89], [6.628, 3.927, 19.839], [1.636, 3.928, 20.425], [1.727, 7.848, 20.238], [4.554, 7.847, 20.784], [4.454, 3.926, 20.731]]}, "structure_relaxed_in_r2scan": {"lattice_angstrom": [[7.841, 0.0, 0.0], [0.0, 7.841, 0.0], [-2.104, -3.914, 35.695]], "species": ["Ga", "Ga", "Er", "Er", "Ga", "Ga", "Ga", "Er", "Er", "Ga", "Er", "Ge", "Ge", "Ge", "Ge", "Si", "Si", "Si", "Si", "Ge", "Ge", "Ge", "Ge", "Si", "Si", "Si", "Si", "Ge", "Ge", "Ge", "Ge", "Si", "Si", "Si", "Si", "Ge", "Ge", "Ge", "Ge", "Si", "Si", "Si", "Si", "Ge", "Ge", "Ge", "Ge", "Si", "Si", "Si", "Si", "Ge", "Ge", "Ge", "Ge", "Si", "Si", "Si", "Si", "Ge", "Ge", "Ge", "Ge", "Si", "Si", "Si", "Si", "Ge", "Ge", "Ge", "Ge", "Si", "Si", "Si", "Si", "Ge", "Ge", "Ge", "Ge", "Er", "Er", "Ga", "Ga", "Er", "Er", "Ga", "Ga", "Ga", "Ga", "Er", "Er", "Ga", "Ga", "Ga", "Ga", "Er", "Er", "Ga", "Ga", "Ga", "Ga", "Er", "Er", "Ga", "Ga"], "cartesian_positions_angstrom": [[5.579, 1.969, -14.101], [5.578, 5.873, -14.101], [0.637, 5.986, -13.708], [0.638, 1.856, -13.709], [3.408, 5.528, -13.093], [3.408, 2.315, -13.094], [2.8, 7.842, -12.286], [5.686, 7.841, -11.925], [5.839, 3.921, -11.878], [0.565, 7.842, -11.498], [1.999, 3.92, -11.152], [7.745, 2.09, -10.52], [7.746, 5.752, -10.521], [3.933, 1.928, -10.489], [3.934, 5.908, -10.488], [5.856, 1.974, -9.031], [5.857, 5.868, -9.032], [1.92, 5.909, -9.05], [1.92, 1.932, -9.05], [1.986, 3.92, -7.65], [5.881, 7.841, -7.646], [5.886, 3.921, -7.611], [1.945, 7.841, -7.639], [3.929, 3.921, -6.237], [3.92, -0.0, -6.254], [0.018, 3.921, -6.246], [-0.013, 0.0, -6.242], [3.921, 5.881, -4.852], [3.921, 1.96, -4.852], [0.0, 5.881, -4.852], [0.0, 1.96, -4.852], [5.881, 1.96, -3.465], [5.881, 5.881, -3.465], [1.96, 1.96, -3.465], [1.96, 5.881, -3.465], [5.881, 3.921, -2.079], [5.881, 0.0, -2.079], [1.96, 3.921, -2.079], [1.96, 0.0, -2.079], [0.0, 0.0, -0.693], [0.0, 3.921, -0.693], [3.921, 0.0, -0.693], [3.921, 3.921, -0.693], [0.0, 1.96, 0.693], [0.0, 5.881, 0.693], [3.921, 1.96, 0.693], [3.921, 5.881, 0.693], [1.96, 5.881, 2.079], [1.96, 1.96, 2.079], [5.881, 5.881, 2.079], [5.881, 1.96, 2.079], [1.96, 0.0, 3.465], [1.96, 3.921, 3.465], [5.881, 0.0, 3.465], [5.881, 3.921, 3.465], [3.921, 3.921, 4.852], [3.921, 0.0, 4.852], [7.841, 3.921, 4.852], [7.841, 0.0, 4.852], [3.976, 5.888, 6.252], [3.976, 1.953, 6.252], [7.83, 5.883, 6.242], [7.83, 1.958, 6.242], [1.981, 5.898, 7.562], [1.981, 1.945, 7.562], [5.918, 5.883, 7.719], [5.918, 1.962, 7.718], [1.987, 3.922, 8.874], [1.947, 7.842, 8.952], [5.915, 7.843, 9.155], [5.932, 3.922, 9.15], [3.827, 3.925, 10.391], [3.828, 7.845, 10.434], [0.124, 7.844, 10.535], [0.198, 3.924, 10.439], [3.367, 1.964, 11.856], [3.368, 5.887, 11.855], [0.691, 5.856, 11.815], [0.691, 1.99, 11.814], [5.495, 7.848, 12.938], [5.28, 3.925, 12.974], [7.812, 5.285, 14.065], [7.806, 2.551, 14.065], [2.7, 1.975, 14.706], [2.701, 5.88, 14.706], [5.752, 1.958, 15.163], [5.757, 5.895, 15.157], [4.656, 3.928, 15.882], [4.686, 7.845, 15.899], [7.56, 7.848, 16.577], [7.578, 3.925, 16.643], [2.634, 3.927, 17.044], [2.582, 7.848, 16.942], [1.758, 5.89, 17.939], [1.758, 1.964, 17.939], [4.614, 1.949, 18.334], [4.614, 5.904, 18.334], [7.502, 5.88, 18.93], [7.502, 1.975, 18.931], [6.513, 7.848, 19.619], [6.501, 3.928, 19.702], [1.524, 3.927, 20.382], [1.619, 7.848, 20.189], [4.513, 7.848, 20.787], [4.345, 3.927, 20.598]]}}], "notes_on_the_results": {"notes": ["the chemical potentials given are in the middle of the range that the two crystals allow; the search could add or remove atoms at those, as if from a reservoir, and the interface energy includes what that gained; had the two crystals been their only source, with pure elements left over, the same cells would give about 1.1 J/m², or less if those elements reacted in turn", "at electron barriers under 0.13 eV the Fermi level is inside r²SCAN's own conduction band, whose electrons may hold the barrier up"]}, "run_times": ["structure search with the learned potential PET-MAD, 3 runs (104 to 132 atoms): 492 to 633 s each on 16 vCPUs (AMD EPYC).", "r²SCAN relaxation in our DFT code, 3 runs (104 to 132 atoms): 102 to 180 s each on 16 vCPUs (AMD EPYC, Intel Xeon).", "r²SCAN single point in our DFT code (104 atoms): 584 s on 16 vCPUs (Intel Xeon).", "r²SCAN single point in our DFT code, 2 runs (105 to 132 atoms): 151 to 222 s each on 16 vCPUs (Intel Xeon)."]}